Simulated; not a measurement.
{"formula": "BaCdSb", "space_group": "C2/m", "property": "relaxed structure and formation energy", "method": {"name": "r²SCAN+rVV10", "program": "dft"}, "notes": ["A learned potential took the relaxation's first steps, and DFT finished it. No distortion of lower symmetry was looked for, except any that an order of spins or orbitals brings, so the crystal may be unstable against one.", "The values with spin–orbit coupling rest on a further run, with no atom moved. All the others leave it out.", "The hull is built from a list of measured and predicted phases of these elements, in the same method. Most of those were relaxed by a learned potential and then loosely by DFT, which in a few left the potential's cell as it was.", "The formation energy is relative to bcc Ba, hcp Cd and rhombohedral Sb.", "Our list of phases has no other structure of this formula, so none was compared.", "Without spin–orbit coupling, a narrow gap in r²SCAN+rVV10 of a compound of Sb, Te, Hg or Tl can be too wide as well as too narrow."], "caution": "Some of these results are doubtful; see the notes after them.", "structure": {"cell": {"a": 11.745, "b": 4.965, "c": 7.377, "beta": 99.63}, "sites": [["Ba", "4i", 0.122, 0, 0.2754], ["Cd", "4i", 0.392, 0, 0.0671], ["Sb", "4i", 0.1756, 0, 0.7615]], "relaxed_in": "r²SCAN+rVV10", "before_relaxation": {"source": "a calculated one from the Alexandria database", "space_group": "C2/m", "cell": {"a": 11.867, "b": 5.036, "c": 7.474, "beta": 99.59}, "sites": [["Ba", "4i", 0.1224, 0, 0.2746], ["Cd", "4i", 0.3912, 0, 0.0676], ["Sb", "4i", 0.1753, 0, 0.7595]]}}, "values": {"formation_energy_eV_per_atom": -0.876, "energy_above_hull_meV_per_atom": 28, "cohesive_energy_eV_per_atom": 2.99, "band_gap_eV": 0.53, "gap_is_direct": false, "least_direct_gap_eV": 0.92, "density_g_per_cm3": 5.82, "volume_Å3_per_atom": 35.34, "magnetic_order": "none", "formation_energy_with_spin_orbit_eV_per_atom": -0.877, "band_gap_with_spin_orbit_eV": 0.49, "least_direct_gap_with_spin_orbit_eV": 0.88, "dimensions_of_bonding": 3, "is_polar": false, "nearest_neighbours_Å": {"Cd–Cd": 2.87, "Cd–Sb": 2.95, "Ba–Sb": 3.46}, "neighbours": {"Ba": "4 Sb (1 at 3.46, 2 at 3.48 and 1 at 3.54 Å) and 5 Cd (2 at 3.53, 1 at 3.75 and 2 at 3.80 Å) [1 more Sb at 3.95 Å]", "Cd": "1 Cd at 2.87 Å, 3 Sb (2 at 2.95 and 1 at 3.10 Å) and 5 Ba (2 at 3.53, 1 at 3.75 and 2 at 3.80 Å)", "Sb": "3 Cd (2 at 2.95 and 1 at 3.10 Å) and 4 Ba (1 at 3.46, 2 at 3.48 and 1 at 3.54 Å) [1 more Ba at 3.95 Å]"}, "lowest_mixture_of_other_formulas": [{"formula": "Ba2CdSb2", "space_group": "Cmc2_1", "share_of_atoms": 0.764, "formation_energy_eV_per_atom": -1.075, "structure_is_by_analogy": true}, {"formula": "BaCd11", "space_group": "I4_1/amd", "share_of_atoms": 0.167, "formation_energy_eV_per_atom": -0.208, "structure_is_from": "the Materials Project"}, {"formula": "BaCd2Sb2", "space_group": "P-3m1", "share_of_atoms": 0.069, "formation_energy_eV_per_atom": -0.682, "structure_is_from": "the Materials Project"}], "energy_above_that_mixture_meV_per_atom": 28}, "notes_on_the_results": {"notes": ["With a gap as narrow as this crystal's, r²SCAN+rVV10 can put the wrong valley lowest, as it does in Ge.", "The relaxed crystal is itself among the listed phases, one from Alexandria.", "No moments survive from a start with parallel spins.", "The band gap is indirect, from the zone-boundary point k = (1, 0, 0) to the zone-boundary point k = (0, 0, 0.5). The least direct gap lies at the zone-boundary point k = (1, 0, −0.5). Here k is in the reciprocal axes of the conventional cell."], "on_the_method": {"known_error": "On compounds with a large volume per atom in our tests, it missed measured formation enthalpies by 0.06 eV per atom and volumes by 1.7% on average. Its competing phases and elements may have used any of our builds. Put on one zero, their energies agreed within 0.13 meV per atom in nine of ten, but about one magnetic run in fifty ended in another state."}}, "run_times": {"relaxation_and_ground_state": ["The learned potential PET-MAD, first guess at the structure, which DFT may not use (6 atoms): 11 s on 4 vCPUs (Intel Xeon).", "r²SCAN+rVV10 single point, 3 runs (6 atoms): from 11 s (60 k-points) to 23 s (240 k-points) on 4 vCPUs (Intel Xeon), summing to 52 s.", "r²SCAN+rVV10 relaxation, 2 runs (6 atoms): 14 s (200 k-points, 4 steps) and 21 s (100 k-points, 7 steps) on 16 vCPUs (Intel Xeon).", "r²SCAN+rVV10 single point with band energies (6 atoms, 120 k-points, bands at 165 k-points): 11 s on 16 vCPUs (Intel Xeon).", "r²SCAN+rVV10 single point with band energies, 2 runs (6 atoms, 120 k-points): 14 s (bands at 32 k-points) and 26 s (bands at 15 k-points) on 4 vCPUs (Intel Xeon).", "r²SCAN+rVV10+SOC single point with band energies (6 atoms, 60 k-points, bands at 11 k-points): 15 s on 16 vCPUs (Intel Xeon).", "Together these used 23 vCPU-minutes."]}}